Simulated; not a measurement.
{"formula": "Zr3Al", "space_group": "Pm-3m", "property": "relaxed structure and ground state", "method": {"name": "vdW-DF2", "program": "VASP 6.6.1", "in_general": "The crystal is relaxed with density functional theory in VASP, a plane-wave PAW code, using vdW-DF2, a nonlocal van der Waals functional, with spin. DFT starts from a learned potential's guess (PET-MAD or PET-OMat) where that lies near the starting structure, and from the starting structure too where the guess goes far. A few collinear magnetic orders are tried wherever a moment survives, and the relaxation keeps the starting symmetry unless such an order lowers it. All this is at 0 K, for perfectly ordered crystals, without zero-point energy, spin–orbit coupling or a Hubbard U. VASP gives the energies, forces and stresses, and our own optimiser moves the atoms and the cell, with the stress corrected for the finite cutoff."}, "values": {"volume_Å3_per_atom": 22.06, "density_g_per_cm3": 5.66, "formation_energy_eV_per_atom": -0.28, "band_gap_eV": 0.0, "magnetic_order": "none"}, "structure": {"cell": {"a": 4.452}, "sites": [["Zr", "3c", 0, 0.5, 0.5], ["Al", "1a", 0, 0, 0]], "relaxed_in": "vdW-DF2", "starting_structure": "a calculated one from the Materials Project", "before_relaxation": {"space_group": "Pm-3m", "cell": {"a": 4.377}, "sites": [["Zr", "3c", 0, 0.5, 0.5], ["Al", "1a", 0, 0, 0]]}}, "notes_on_the_results": {"notes": ["Relaxed Zr₃Al: space group Pm-3m, 4 atoms in the primitive cell, 22.06 Å³ per atom, 5.66 g/cm³", "Neighbours: Zr has 8 Zr at 3.15 Å and 4 Al at 3.15 Å [cuboctahedron]. Al has 12 Zr at 3.15 Å [cuboctahedron].", "Formation energy: −0.280 eV per atom, from hcp Zr (space group P6_3/mmc) and fcc Al (space group Fm-3m).", "Magnetism: no moments. No lower state came from starting with parallel or opposed spins.", "Band gap (vdW-DF2): none, so it is a metal. The density of states at the Fermi level, averaged over about 0.1 eV, is 0.76 per eV per atom."]}, "run_times": {"this_calculation": ["VASP, vdW-DF2 single point, 7 runs (light settings): from 15 s (4 atoms, 54 k-points, spin-polarised) to 70 s (8 atoms, 128 k-points, spin-polarised) on 16 vCPUs, summing to 4.6 min.", "The learned potential PET-OMat, finite-difference Hessian to precondition DFT's relaxation, 2 runs (4 atoms): 10 s each on 4 vCPUs (AMD EPYC).", "VASP, vdW-DF2 relaxation, 2 runs (4 atoms): 79 s (256 k-points, 4 steps) and 1.7 min (1,372 k-points, 3 steps) on 16 vCPUs (AMD EPYC).", "VASP, vdW-DF2 single point with band energies (4 atoms, 500 k-points, bands at 68 k-points): 27 s on 16 vCPUs (Intel Xeon).", "Together these used 2.2 vCPU-hours."]}}